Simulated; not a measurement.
{"formula": "LaTaIr2Al", "space_group": "I-4m2", "property": "orbital make-up of the electronic states", "method": {"name": "r²SCAN, with Löwdin's projections of the states", "program": "our DFT code", "known_error": "In our tests on 61 crystals, our DFT code and VASP agreed within 0.05 eV on a centre and 1 point on a share nine times in ten, but another choice of orbitals often changes a share by 10 to 60% of itself, and typically moves a centre by 0.1 eV, or by 0.3 for an early metal's d and 0.7 for a metal's p."}, "notes": ["Our DFT code projects the states on free atoms' orbitals, made orthogonal by Löwdin's method, and our own script averages over energy, so counts and shares are approximate.", "A shell's centre is the mean energy of the middle 80% of its filled states, over all its element's atoms, and its marks are the means around their 10% and 90% points. Its count includes its share of the bonds, so a formally empty shell has one too.", "Energies are from the Fermi level, and states are counted down to −12 eV, or −17 for La 5d, Ta 5d and Al 3p. A shell may have gaps between its marks, so its centre is a mean and needn't be a level. Weight in a distant band can pull a mark far out, and the centre too.", "Densities of states are of both spins, and are converged to about 5%, except beside narrow peaks and in dips. Those at the Fermi level are averaged over about 0.1 eV, so beside a steep edge they take in its tail.", "The rest of the states lies in shells that aren't named, such as most elements' outer s, or in no orbital, as between the atoms. Most metals' empty p shells aren't projected on, so their neighbours' counts and shares take in part of that weight.", "The d shell of La is wide enough to take in part of the neighbours' states, so its weight in the filled states and at the Fermi level can be too high.", "The f shell of La is empty in the free atom, so its count is mixed in from other states, and its weight in the filled states and at the Fermi level depends much on the projection.", "These states are calculated without spin–orbit coupling, which would split Ir 5d and Ta 5d."], "caution": "The crystal's structure or ground state is in some doubt; see the notes after the results.", "structure": {"cell": {"a": 4.198, "c": 11.322}, "sites": [["La", "2a", 0, 0, 0], ["Ta", "2c", 0, 0.5, 0.25], ["Ir", "4e", 0, 0, 0.3828], ["Al", "2d", 0, 0.5, 0.75]], "relaxed_in": "r²SCAN", "starting_structure": "a calculated one from the Alexandria database"}, "values": {"filled_shells": {"La 5d": {"electrons_per_atom": 2.2, "centre_eV": -2.66, "lower_mark_eV": -5.7, "upper_mark_eV": -0.2}, "La 4f": {"electrons_per_atom": 0.2, "centre_eV": -2.21, "lower_mark_eV": -4.4, "upper_mark_eV": -0.2}, "Ta 5d": {"electrons_per_atom": 3.9, "centre_eV": -2.96, "lower_mark_eV": -5.2, "upper_mark_eV": -0.4}, "Ir 5d": {"electrons_per_atom": 8.0, "centre_eV": -3.33, "lower_mark_eV": -4.7, "upper_mark_eV": -1.9}, "Al 3p": {"electrons_per_atom": 2.2, "centre_eV": -3.57, "lower_mark_eV": -6.1, "upper_mark_eV": -0.5}}, "states_at_the_fermi_level_per_eV_per_atom": 1.2, "mean_states_per_eV_per_atom_in_ranges_from_the_fermi_level": {"−1.5 to 0 eV": 0.55, "−0.3 to 0 eV": 0.93, "0 to 0.3 eV": 1.05, "0 to 1.5 eV": 0.63}, "shares_at_the_fermi_level_percent": {"Ta 5d": 26, "Ir 5d": 22, "La 5d": 20, "Al 3p": 14, "La 4f": 3, "the rest": 15}, "states_at_the_fermi_level_per_eV_per_atom_of_its_element": {"La 5d": 1.2, "La 4f": 0.15, "Ta 5d": 1.57, "Ir 5d": 0.66, "Al 3p": 0.84}}, "ground_state": {"method": "r²SCAN", "program": "our DFT code", "energy_above_hull_meV_per_atom": 13, "magnetic_order": "none"}, "notes_on_the_results": {"notes": ["Within 1.5 eV of the Fermi level the density of states, per eV and atom and averaged over about 0.1 eV, is highest (1.20) at the Fermi level. It stays above half of that from −0.28 to +0.38 eV. Within 1.5 eV of the Fermi level it is lowest (0.41) at −0.50 eV.", "The remaining notes are on the crystal's structure and ground state.", "Spin–orbit coupling takes the ground state's density of states at the Fermi level from 1.20 to 0.93 per eV per atom. So large a change may come from a sharp peak, and is then unreliable."]}, "run_times": {"this_property": ["Our DFT code, r²SCAN single point with density of states (5 atoms, 9×9×9 k-mesh, 17×17×17 k-mesh for the density of states): 56 s on 4 vCPUs (AMD EPYC)."]}}